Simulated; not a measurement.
{"formula": "Rh6Zn2B", "space_group": "Fm-3m", "property": "electric field gradients and quadrupole couplings", "method": {"name": "r²SCAN", "program": "dft", "known_error": "In our tests on 74 crystals, 83 quadrupole couplings of various elements lay typically 10% from the measured ones, and within 25% four times in five, though small ones can be far off."}, "notes": ["The gradients are for atoms at rest. Vzz is the tensor's principal value of largest size."], "values": {"sites": {"Rh": {"Vzz_1e21_V_per_m2": -4.32, "asymmetry": 0.0, "Vzz_axis": "along ⟨100⟩ (towards a neighbouring B)"}, "Zn": {"Vzz_1e21_V_per_m2": 0.0}, "B": {"Vzz_1e21_V_per_m2": 0.0}}}, "structure": {"cell": {"a": 7.809}, "sites": [["Rh", "24e", 0.259, 0, 0], ["Zn", "8c", 0.25, 0.25, 0.25], ["B", "4a", 0, 0, 0]], "relaxed_in": "r²SCAN", "starting_structure": "a calculated one from the Alexandria database"}, "ground_state": {"method": "r²SCAN", "program": "dft", "energy_above_hull_meV_per_atom": 63, "magnetic_order": "none"}, "notes_on_the_results": {"notes": ["Among the atoms of Rh, Vzz lies along 3 different directions.", "By Löwdin's projections, Rh's d orbitals hold 8.34 electrons, and dxy + dx²−y² − (dxz + dyz)/2 − dz² is +0.22, with z along the axis of Vzz. These counts move charge from anions to cations, so they compare only between sites with like neighbours, and to about 0.03 electron. A positive imbalance makes Vzz more positive, but uneven p orbitals, which aren't counted, often outweigh it."]}, "run_times": {"this_property": ["r²SCAN single point with electric field gradients, 2 runs (9 atoms): 12 s (12×12×12 k-mesh) and 15 s (15×15×15 k-mesh) on 4 vCPUs (AMD EPYC).", "r²SCAN single point (9 atoms, 9×9×9 k-mesh): 10 s on 4 vCPUs (AMD EPYC).", "Together these used 2.5 vCPU-minutes."]}}